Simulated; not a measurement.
{"material": "amorphous SiO₂/largely crystalline HfO₂ with an oxide layer of 75% Y and 25% Mo", "family": "dipole layers between amorphous silica and largely crystalline hafnia", "design": {"dopant": "Y", "codopant": "Mo", "share": 25}, "added_cations_1e14_per_cm2": {"Mo": 1.81, "Y": 5.44}, "method": "Learned potentials made this structure. NEP89 quenched the two films, and PET-MAD relaxed them, and then, with every mass set to 25 u, melted the middle of the stack at 5000 K, held it at 3200 K for 4.5 ps, cooled it to 1400 K in 9 ps and then to 100 K, and relaxed it. r²SCAN at 500 eV (PAW, Γ point, dipole correction) then relaxed it for up to 12 steps, towards 0.12 eV/Å. Atoms tagged 0 stayed where the potentials put them, and those tagged 2 moved as one body. The undoped stacks' and crystalline oxides' values were calculated beforehand in the DFT code, with the same PAW files. A threshold shift is the vacuum step of a blank, which is the same stack with a layer of HfO₂, less this stack's.", "check_against_measurements": "This method missed its check: for six elements, differences between mean shifts were 0.32 V off, where 0.25 was allowed and predicting no change gives 0.44. That supports a large change's direction, and not its size. The other quantities are unchecked. No measured shift was compared for Mo. Measured with Y alone, in other stacks: −0.14 V for 0.1 nm of its oxide, and −0.22 V for 0.7 nm (Zheng et al., IEEE Transactions on Electron Devices, 2022).", "limits": "There is no silicon channel, gate metal or fixed charge, and the layer was put at the interface by hand. The potentials have no explicit long-range electrostatics. PET-MAD's energies favour large dipoles more than r²SCAN's do, so it probably exaggerates differences between layers. The slab's free faces can set its gap. The melt's height is fixed by an assumed volume for each oxide, which the added thickness mostly repeats.", "note": "This is one small glass. Its step scatters from glass to glass by 0.6 to 1.2 V, depending on the layer, so only the mean of many is a prediction. A state's shares are as the DFT code divides it among the atoms, and another division would give other shares.", "zero_of_the_shifts": "The blank only adds HfO₂ to HfO₂, which should shift nothing, yet its vacuum step lies 0.26 ± 0.05 V from that of the stack with no layer, for an unknown cause. So the zero of these shifts is unsure by about that much, and those from the blank were mostly more negative than the measured ones.", "threshold_shift_of_all_cells_V": {"mean": -0.419, "standard_error": 0.08, "cells": 128, "mean_from_the_stack_with_no_layer": -0.154}, "r2SCAN": {"vacuum_step_hafnia_less_silica_eV": -1.644, "slab_gap_eV": 1.994, "highest_filled_state_shares": {"Si": 0.0, "O": 0.94, "Hf": 0.01, "Y": 0.04, "Mo": 0.0}, "lowest_empty_state_shares": {"Si": 0.01, "O": 0.38, "Hf": 0.03, "Y": 0.0, "Mo": 0.58}, "threshold_shift_V": -0.378, "largest_force_left_eV_per_angstrom": 0.332, "dopants": {"Mo": {"effective_coordination_number": 5.19, "oxygen_bond_angstrom": 1.887, "share_of_its_oxygens_on_Si": 0.08, "share_of_its_oxygens_on_Hf": 0.67}, "Y": {"effective_coordination_number": 4.88, "oxygen_bond_angstrom": 2.239, "share_of_its_oxygens_on_Si": 0.32, "share_of_its_oxygens_on_Hf": 0.55}}, "Si_O_Si_bridges": 43, "oxygens_on_one_Si": 10, "O_O_bonds": 0}, "structure_from_the_learned_potentials": {"cell_angstrom": [10.5, 10.5, 29.0], "elements": "Si O O Si O O Si O O O O O O O O O O O Si Si O Si O O O O Si Si O O Si O O Si Si O Si O Si Si O O O O Si Si O O O O O O O Si Si O O O Si Si Si O O Si O O O Si O O O Si O Hf Hf O Hf O O O Hf O O Hf O O O O O O Hf Hf Hf O O O O Hf O Hf Hf O O Hf Hf O O Hf O Hf Hf O Hf O Hf O Hf O O O O O Hf O O Hf O O O Hf O O O O O O O O O O O Hf O Hf Y Mo O Y O Mo O O Y O O O O O O O Y O O O O Y Y", "tags": "11011001011100100110111101100100010001010000011110010010001101101000101011122212211221222112121122221112122112222112111122112212112121122122111211111111111111111111111", "positions_angstrom": [[4.695, 9.801, 11.33], [3.638, 6.772, 9.489], [6.627, 9.704, 5.187], [7.768, 1.782, 15.881], [7.58, 6.071, 12.284], [6.718, 4.893, 7.38], [4.509, 2.993, 8.094], [5.893, 2.89, 8.903], [7.6, 8.615, 7.478], [0.099, 4.052, 16.331], [5.268, 5.662, 11.216], [7.577, 9.456, 10.033], [5.556, 5.339, 5.043], [1.045, 4.351, 5.704], [4.406, 9.972, 9.716], [8.348, 3.036, 8.044], [1.243, 9.675, 5.318], [7.399, 4.591, 10.074], [0.822, 6.095, 10.833], [0.204, 8.68, 6.094], [4.509, 8.149, 11.526], [7.73, 9.688, 11.623], [6.205, 1.616, 15.417], [1.015, 7.315, 9.734], [4.457, 6.346, 7.163], [8.81, 0.418, 11.784], [4.945, 6.996, 10.397], [7.862, 9.688, 6.263], [9.864, 2.401, 6.007], [10.018, 6.623, 11.616], [4.021, 10.445, 8.203], [7.293, 3.114, 5.595], [2.915, 6.08, 5.07], [0.842, 3.132, 9.7], [3.371, 5.82, 8.226], [4.822, 3.277, 6.514], [7.117, 3.914, 8.624], [0.856, 0.456, 11.91], [1.555, 5.878, 5.96], [6.702, 4.908, 11.557], [3.652, 4.265, 8.643], [3.831, 10.454, 5.083], [1.917, 5.953, 7.541], [3.85, 1.557, 8.293], [6.113, 4.17, 6.042], [10.178, 0.567, 10.827], [6.237, 7.373, 9.478], [9.528, 6.503, 14.129], [7.47, 0.101, 19.751], [1.891, 1.73, 5.936], [5.171, 9.845, 7.222], [2.089, 2.68, 10.651], [8.015, 0.734, 6.752], [0.844, 2.901, 6.44], [8.892, 6.889, 12.71], [9.223, 9.119, 5.585], [2.683, 10.059, 7.368], [0.941, 3.118, 8.054], [10.418, 8.332, 9.155], [7.556, 8.195, 9.021], [2.395, 0.167, 5.881], [0.475, 4.667, 10.1], [8.419, 8.519, 12.57], [8.362, 2.306, 6.573], [10.268, 9.724, 9.961], [4.749, 7.971, 5.164], [0.517, 7.113, 5.702], [4.431, 6.442, 5.549], [9.007, 7.495, 9.194], [0.293, 8.938, 7.701], [10.192, 1.979, 10.044], [5.069, 9.499, 5.622], [2.453, 3.821, 20.135], [6.259, 2.023, 19.846], [9.276, 3.842, 18.061], [3.631, 9.154, 22.137], [4.749, 7.406, 22.426], [6.114, 0.403, 23.898], [2.211, 7.408, 20.0], [3.63, 5.66, 22.138], [4.746, 0.405, 22.423], [2.365, 2.228, 18.134], [7.985, 5.282, 18.918], [7.412, 9.148, 23.527], [3.631, 2.157, 22.136], [10.186, 7.455, 20.249], [8.882, 5.652, 22.138], [6.158, 2.149, 21.94], [8.556, 0.399, 23.949], [1.9, 5.948, 14.997], [0.048, 6.028, 15.8], [2.164, 9.153, 23.531], [1.334, 5.608, 19.77], [3.307, 3.907, 23.95], [3.687, 0.187, 12.19], [2.18, 0.399, 20.064], [8.556, 3.897, 23.948], [4.746, 3.908, 22.424], [8.561, 7.401, 23.955], [7.409, 2.148, 23.524], [2.454, 1.775, 12.402], [2.273, 9.41, 18.071], [5.121, 5.49, 18.108], [2.161, 2.155, 23.526], [3.813, 3.843, 18.482], [0.865, 3.905, 23.9], [8.883, 9.148, 22.137], [1.173, 9.004, 19.808], [1.604, 8.955, 14.219], [10.0, 7.4, 22.429], [9.996, 3.9, 22.425], [0.912, 9.144, 21.947], [7.412, 5.65, 23.527], [10.111, 0.583, 20.314], [5.929, 9.103, 19.778], [3.313, 7.407, 23.957], [3.5, 0.496, 18.496], [3.788, 3.85, 16.397], [10.222, 1.86, 18.182], [4.903, 0.392, 20.294], [6.16, 9.147, 21.943], [6.119, 7.401, 23.9], [1.132, 2.218, 19.85], [10.327, 3.834, 20.105], [6.115, 3.904, 23.898], [2.161, 5.656, 23.53], [9.723, 9.358, 18.489], [0.908, 2.149, 21.942], [5.32, 3.896, 20.188], [9.015, 7.134, 18.54], [6.159, 5.65, 21.942], [4.604, 5.84, 14.481], [0.909, 5.649, 21.944], [7.188, 7.706, 19.144], [10.43, 5.662, 18.254], [3.307, 0.406, 23.948], [8.881, 2.148, 22.134], [5.146, 9.679, 17.996], [0.87, 7.4, 23.905], [0.866, 0.405, 23.899], [8.051, 2.443, 19.176], [6.186, 5.822, 19.692], [4.987, 7.414, 20.328], [9.997, 0.399, 22.425], [3.635, 6.197, 16.43], [8.99, 0.52, 18.719], [8.75, 1.263, 14.749], [5.244, 3.721, 14.445], [6.4, 3.743, 12.585], [1.946, 9.238, 16.003], [2.077, 6.01, 11.809], [2.496, 5.37, 18.143], [5.202, 10.183, 15.894], [1.158, 7.757, 16.605], [7.997, 3.224, 16.574], [6.188, 10.062, 12.016], [4.983, 2.059, 18.326], [3.309, 0.482, 16.296], [9.039, 7.132, 16.639], [1.155, 1.825, 13.966], [1.984, 2.674, 15.788], [3.48, 2.797, 13.769], [0.736, 0.059, 16.047], [8.007, 0.62, 17.134], [3.757, 8.443, 15.614], [10.341, 0.155, 13.928], [3.051, 6.934, 13.408]]}, "structure_after_r2SCAN": {"cell_angstrom": [10.5, 10.5, 29.0], "elements": "Si O O Si O O Si O O O O O O O O O O O Si Si O Si O O O O Si Si O O Si O O Si Si O Si O Si Si O O O O Si Si O O O O O O O Si Si O O O Si Si Si O O Si O O O Si O O O Si O Hf Hf O Hf O O O Hf O O Hf O O O O O O Hf Hf Hf O O O O Hf O Hf Hf O O Hf Hf O O Hf O Hf Hf O Hf O Hf O Hf O O O O O Hf O O Hf O O O Hf O O O O O O O O O O O Hf O Hf Y Mo O Y O Mo O O Y O O O O O O O Y O O O O Y Y", "tags": "11011001011100100110111101100100010001010000011110010010001101101000101011122212211221222112121122221112122112222112111122112212112121122122111211111111111111111111111", "positions_angstrom": [[4.633, 9.822, 11.332], [3.586, 6.826, 9.457], [6.627, 9.704, 5.187], [7.502, 1.948, 15.594], [7.442, 6.265, 12.107], [6.718, 4.893, 7.38], [4.509, 2.993, 8.094], [5.892, 2.895, 8.909], [7.6, 8.615, 7.478], [-0.257, 4.299, 16.082], [5.19, 5.639, 11.112], [7.492, 9.519, 9.974], [5.556, 5.339, 5.043], [1.045, 4.351, 5.704], [4.362, 9.984, 9.726], [8.348, 3.036, 8.044], [1.243, 9.675, 5.318], [7.403, 4.621, 10.047], [0.731, 6.088, 10.777], [0.204, 8.68, 6.094], [4.458, 8.164, 11.509], [7.662, 9.777, 11.551], [5.954, 1.73, 15.12], [0.956, 7.314, 9.698], [4.457, 6.346, 7.163], [8.721, 0.519, 11.683], [4.893, 7.018, 10.363], [7.862, 9.688, 6.263], [9.864, 2.401, 6.007], [9.971, 6.658, 11.601], [4.021, 10.445, 8.203], [7.293, 3.114, 5.595], [2.915, 6.08, 5.07], [0.765, 3.155, 9.672], [3.371, 5.82, 8.226], [4.822, 3.277, 6.514], [7.117, 3.914, 8.624], [0.771, 0.509, 11.856], [1.555, 5.878, 5.96], [6.661, 4.979, 11.484], [3.652, 4.265, 8.643], [3.831, 10.454, 5.083], [1.917, 5.953, 7.541], [3.85, 1.557, 8.293], [6.113, 4.17, 6.042], [10.111, 0.601, 10.756], [6.184, 7.409, 9.459], [9.299, 6.58, 14.046], [7.226, 0.335, 19.442], [1.891, 1.73, 5.936], [5.171, 9.845, 7.222], [2.006, 2.717, 10.626], [8.015, 0.734, 6.752], [0.844, 2.901, 6.44], [8.781, 6.992, 12.601], [9.223, 9.119, 5.585], [2.683, 10.059, 7.368], [0.941, 3.118, 8.054], [10.365, 8.339, 9.138], [7.508, 8.219, 9.016], [2.395, 0.167, 5.881], [0.332, 4.673, 10.058], [8.377, 8.632, 12.491], [8.362, 2.306, 6.573], [10.2, 9.73, 9.942], [4.749, 7.971, 5.164], [0.517, 7.113, 5.702], [4.431, 6.442, 5.549], [8.95, 7.514, 9.221], [0.293, 8.938, 7.701], [10.122, 1.997, 9.965], [5.069, 9.499, 5.622], [2.218, 4.041, 19.85], [6.024, 2.234, 19.532], [8.97, 4.061, 17.754], [3.39, 9.402, 21.812], [4.507, 7.653, 22.101], [5.872, 0.65, 23.574], [1.952, 7.603, 19.66], [3.388, 5.907, 21.813], [4.505, 0.652, 22.098], [2.147, 2.457, 17.784], [7.707, 5.54, 18.522], [7.17, 9.396, 23.202], [3.39, 2.404, 21.811], [9.943, 7.694, 19.947], [8.64, 5.899, 21.813], [5.916, 2.396, 21.615], [8.315, 0.646, 23.624], [1.701, 5.777, 14.774], [-0.099, 6.286, 15.676], [1.922, 9.4, 23.206], [1.077, 5.808, 19.44], [3.066, 4.154, 23.625], [3.64, 0.203, 12.222], [1.947, 0.656, 19.728], [8.314, 4.145, 23.623], [4.504, 4.155, 22.099], [8.319, 7.648, 23.63], [7.167, 2.395, 23.2], [2.372, 1.817, 12.358], [2.082, 9.594, 17.815], [4.816, 5.782, 17.882], [1.919, 2.402, 23.201], [3.601, 4.045, 18.202], [0.623, 4.153, 23.575], [8.641, 9.396, 21.812], [0.946, 9.237, 19.494], [1.41, 9.042, 13.988], [9.759, 7.648, 22.104], [9.755, 4.147, 22.1], [0.67, 9.391, 21.622], [7.17, 5.897, 23.202], [9.875, 0.858, 20.012], [5.691, 9.351, 19.451], [3.071, 7.655, 23.632], [3.261, 0.726, 18.137], [3.7, 4.096, 16.15], [9.98, 2.092, 17.861], [4.652, 0.626, 19.97], [5.918, 9.394, 21.618], [5.878, 7.648, 23.575], [0.905, 2.445, 19.507], [10.085, 4.082, 19.761], [5.873, 4.151, 23.573], [1.919, 5.903, 23.205], [9.535, 9.604, 18.247], [0.666, 2.396, 21.617], [5.097, 4.125, 19.873], [8.784, 7.416, 18.257], [5.917, 5.898, 21.617], [4.459, 6.007, 14.304], [0.667, 5.896, 21.619], [6.95, 7.934, 18.868], [10.155, 5.924, 17.936], [3.065, 0.654, 23.624], [8.639, 2.395, 21.809], [4.947, 9.902, 17.663], [0.628, 7.647, 23.58], [0.624, 0.652, 23.574], [7.824, 2.661, 18.885], [5.951, 6.081, 19.407], [4.742, 7.667, 20.016], [9.755, 0.647, 22.1], [3.442, 6.461, 16.233], [8.767, 0.758, 18.42], [8.528, 1.465, 14.493], [5.122, 3.902, 14.307], [6.425, 3.851, 12.559], [1.81, 9.383, 15.737], [2.013, 5.973, 11.7], [2.174, 5.455, 17.777], [5.001, 10.264, 15.524], [1.334, 7.728, 16.369], [7.664, 3.405, 16.278], [6.125, 10.104, 11.994], [4.765, 2.278, 18.012], [3.063, 0.49, 15.973], [8.998, 7.641, 16.387], [1.07, 1.933, 13.906], [1.749, 3.439, 15.351], [3.324, 3.091, 13.53], [0.393, -0.063, 15.885], [7.773, 0.81, 16.849], [3.656, 8.539, 15.219], [10.152, 0.325, 13.819], [2.92, 7.028, 13.244]]}, "run_times": ["melt and quench of 2 cells with the learned potential PET-MAD, 64 runs (167 atoms): 3,238 to 5,527 s each on 4 vCPUs (AMD EPYC, Intel Xeon).", "r²SCAN relaxation, 128 runs (167 atoms): 131 to 953 s each on 16 vCPUs (AMD EPYC, Intel Xeon).", "HSE06 single point, 4 runs (167 atoms): 482 to 805 s each on 16 vCPUs (AMD EPYC, Intel Xeon)."]}